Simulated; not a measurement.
{"kind": "a ferroelectric domain wall in a random alloy", "material": "Hf₀.₈₅₇Y₀.₀₇₁Nb₀.₀₇₁O₂", "phase": "the polar orthorhombic phase (Pca2₁), with its long axis a, its polar and spacer layers of oxygen stacked along b, and its polar axis c. Its non-polar parent is taken as the cubic fluorite", "condition": "on its own relaxed lattice", "wall": "180° wall on (010), with the tetragonal pattern reversed and the polar layers in register, which is locally Pbca", "domains": "B is A under the operation (a,b,−c) about a cation's site of the cubic fluorite. The tetragonal pattern is the oxygen columns' alternating shift along a.", "route": "As the wall moves, the threefold oxygens pass through the cations' plane, into the next tetrahedron along c. A layer that is half switched shears towards the monoclinic phase, and isn't counted as a form of this wall.", "method": "Plane-wave PAW DFT at 0 K, with no applied field and no zero-point energy, in the DFT code, whose builds are named with the runs below. The main method is r²SCAN+rVV10, on whose forces the structures were relaxed. The periodic cell has 168 sites and two walls, and is 35 Å long. It holds one random arrangement (number 1), with the guests spread evenly over the planes, and its lattice is the single domain's, relaxed in the host's shape. The wall's energy is the mean of four walls, from two cells in which the domains have changed places, so that the alloy's local preference for either domain cancels. One wall was then put at four places, 5.0 Å apart, which climbing elastic bands join. The learned potential PET-MAD proposed starts and steps. It relaxed 6 shaken copies of each single domain, 11 of each place of the wall and several starting paths for each band, and DFT tried the lowest. A copy of a single domain in which a row had reversed wasn't counted, though in a rich alloy one can be lower. The values in r²SCAN, PBEsol, LDA and HSE06 are single points on the main method's structures, stretched as each one's lattice of the pure host is, which tend to agree better than separate relaxations would. In a rich alloy the pure host's stretch leaves the other methods under stress. The DFT code's energies are on a shifted 2×2×1 k-mesh, at a cutoff of 540 eV (510 in HSE06). Its search for lower electronic states was on for each of those points, which were closed shells, without spin.", "numerical_checks": "One arrangement in a small cell is only a sample. Along one series of AlScN the wall's energy strayed from a smooth trend by up to about 20%. Barriers hold only for the cell that is named, since in AlN eight lone defects' effects on one changed by 100% of their mean size, on average, in a cell of twice the area.", "series": ["The 180° wall on (010), with the tetragonal pattern reversed and the polar layers in register, which is locally Pbca, moving so that the threefold oxygens pass through the cations' plane, into the next tetrahedron along c, in HfO₂ alloyed with Y and Nb in the ratio 1:1, in arrangement 1, changing the share of its Hf that is replaced", "The 180° wall on (010), with the tetragonal pattern reversed and the polar layers in register, which is locally Pbca, moving so that the threefold oxygens pass through the cations' plane, into the next tetrahedron along c, in HfO₂ with about 12% of its Hf replaced, in arrangement 1, changing the guests"], "lab_check": "No measured wall energy, barrier or binding energy was found for HfO₂ or ZrO₂, so these values are unchecked. Of the first twelve 180° walls calculated in Hf₀.₅Zr₀.₅O₂, the main method's lowest is the one that is locally Pbca, which is the one that has been imaged (PMC8814215). That is a weak test, since earlier calculations agree. A preprint's line scans find more La at two of HfO₂'s walls than in the domains (arXiv:2603.15041), and our mark, set beforehand, was that La paired with a vacancy binds by over 0.05 eV at more than half of the walls. It does so at four of the six that were calculated, one of them by only 0.07 eV, and the other two give no binding, since the vacancy hops. That too is weak, as it tests only a sign, and our rule for telling a hop was settled after those runs.", "wall_energy_mJ_per_m2": {"r²SCAN+rVV10": -44, "r²SCAN": -33, "PBEsol": -37, "LDA": -45, "HSE06": -25}, "mean_barrier_of_the_three_steps_in_both_directions_mJ_per_m2": {"r²SCAN+rVV10": 270, "r²SCAN": 277, "PBEsol": 265, "LDA": 281, "HSE06": 301}, "agreement": "The methods agree on the sign of the wall's energy, and span 44% of the largest value. The methods agree on the sign of the mean barrier to one step of the wall, and span 12% of the largest value.", "frame": "The wall lies in the xy plane, with the domain A above it and B below, and a step moves it upwards, so that B grows. From the non-polar parent, A's cations are shifted against its anions towards +x, and B's towards −x, and at a 90° wall both towards +z as well. A row is a line of atoms along x.", "steps": [{"band": 1, "cations_beside_the_oxygens_that_move": {"Hf": 7, "Y": 1}, "barrier_upwards_and_downwards_eV": {"r²SCAN+rVV10": [0.941, 1.0], "r²SCAN": [0.989, 1.05], "PBEsol": [0.919, 0.975], "LDA": [0.934, 0.987], "HSE06": [1.071, 1.13]}}, {"band": 2, "cations_beside_the_oxygens_that_move": {"Hf": 6, "Nb": 1, "Y": 1}, "barrier_upwards_and_downwards_eV": {"r²SCAN+rVV10": [0.939, 0.799], "r²SCAN": [0.968, 0.827], "PBEsol": [0.918, 0.79], "LDA": [0.955, 0.832], "HSE06": [1.047, 0.909]}}, {"band": 3, "cations_beside_the_oxygens_that_move": {"Hf": 7, "Nb": 1}, "barrier_upwards_and_downwards_eV": {"r²SCAN+rVV10": [0.799, 0.874], "r²SCAN": [0.818, 0.88], "PBEsol": [0.789, 0.859], "LDA": [0.84, 0.921], "HSE06": [0.903, 0.957]}}], "in_r²SCAN+rVV10": {"lattice_Å": {"a": 5.241, "b": 5.033, "c": 5.057}, "shift_between_the_domains_as_a_share_of_the_pure_host's": 1.01, "wall's_area_in_the_cell_Å2": 53.0, "pure_host's_wall_energy_mJ_per_m2": -39, "bonds_and_charges": {"about": "An ion's neighbours are the counter-ions within 1.27 times the mean of its three shortest bonds.", "in_a_single_domain": {"O": {"least_and_most_Bader_charge": [-1.39, -1.25]}, "Hf": {"ions_by_number_of_neighbours": {"7": 48}, "shortest_mean_longest_bond_Å": [1.972, 2.146, 2.33], "least_and_most_Bader_charge": [2.72, 2.74]}, "Y": {"ions_by_number_of_neighbours": {"7": 4}, "shortest_mean_longest_bond_Å": [2.125, 2.274, 2.401], "least_and_most_Bader_charge": [2.25, 2.25]}, "Nb": {"ions_by_number_of_neighbours": {"7": 4}, "shortest_mean_longest_bond_Å": [1.896, 2.074, 2.273], "least_and_most_Bader_charge": [2.87, 2.89]}}, "within_2.9_Å_of_the_walls": {"O": {"least_and_most_Bader_charge": [-1.38, -1.25]}, "Hf": {"ions_by_number_of_neighbours": {"7": 16}, "shortest_mean_longest_bond_Å": [1.976, 2.144, 2.294], "least_and_most_Bader_charge": [2.72, 2.74]}}}, "about_the_shift_between_the_domains": "It's the oxygens' travel on this route, which grows as the polar distortion weakens."}, "gap_on_the_k-mesh,_which_misses_Γ,_in_a_single_domain_and_with_the_walls_eV": {"r²SCAN+rVV10": [3.24, 3.24], "HSE06": [4.24, 4.24]}, "structure_in_r²SCAN+rVV10": {"about": "The atoms within 2.9 Å of the plane where the domains were joined, in Å.", "cell": [[5.057, 5.241, 0.0], [-5.057, 5.241, 0.0], [-0.09, 0.02, 35.168]], "atoms": ["O -0.634 1.936 -2.152", "O -3.196 5.921 -1.946", "O -0.430 4.534 -2.866", "O -0.635 7.153 -2.125", "O -3.099 0.628 -2.082", "O -5.658 4.547 -2.861", "O -3.193 3.226 -2.869", "Hf 0.019 0.201 -1.152", "Hf 2.573 2.429 -1.155", "Hf 0.064 5.418 -1.160", "Hf -2.485 2.443 -1.194", "O 1.284 1.408 0.329", "O -1.230 6.500 0.289", "O 1.281 3.861 -0.287", "O 3.796 3.979 -0.142", "O 1.310 6.627 0.218", "O -1.236 1.279 0.228", "O -3.787 3.874 -0.193", "O -1.264 3.991 -0.222", "Hf -0.005 2.843 1.132", "Hf -2.578 5.071 1.121", "Hf 0.015 8.030 1.142", "Hf 2.520 5.089 1.134", "O 0.711 4.573 1.989", "O 3.138 3.280 2.269", "O 0.688 7.263 2.863", "O -1.894 0.704 2.878", "O -4.465 4.607 2.106", "O -1.828 3.405 2.211"]}, "run_times": ["r²SCAN+rVV10 relaxation of the unit cell, with starts or steps proposed by the learned potential PET-MAD, and its Berry phases (12 atoms): 73 s on 8 vCPUs (AMD EPYC).", "r²SCAN+rVV10 relaxations and elastic bands of a clean wall in the DFT code, with starts or steps proposed by the learned potential PET-MAD (84 atoms): 2,595 s on 8 vCPUs (AMD EPYC).", "r²SCAN+rVV10 single points, with a search for lower electronic states (84 atoms): 558 s on 8 vCPUs (AMD EPYC).", "r²SCAN+rVV10 relaxations of the alloy's two single domains, in the DFT code, with starts or steps proposed by the learned potential PET-MAD (168 atoms): 441 s on 16 vCPUs (AMD EPYC).", "r²SCAN+rVV10 relaxations of the alloy with the wall at one place, in the DFT code, with starts or steps proposed by the learned potential PET-MAD, 5 runs (168 atoms): 179 to 601 s each on 16 vCPUs (AMD EPYC, Intel Xeon).", "r²SCAN+rVV10 elastic bands of one step of the wall, in the DFT code, with starts or steps proposed by the learned potential PET-MAD, 3 runs (168 atoms): 1,971 to 2,002 s each on 16 vCPUs (Intel Xeon).", "r²SCAN+rVV10 single points, with a search for lower electronic states (168 atoms): 5,196 s on 16 vCPUs (Intel Xeon).", "r²SCAN relaxation of the unit cell, with starts or steps proposed by the learned potential PET-MAD, and its Berry phases (12 atoms): 61 s on 8 vCPUs (AMD EPYC).", "r²SCAN single points, with a search for lower electronic states (168 atoms): 2,922 s on 16 vCPUs (Intel Xeon).", "PBEsol relaxation of the unit cell, with starts or steps proposed by the learned potential PET-MAD, and its Berry phases (12 atoms): 63 s on 8 vCPUs (AMD EPYC).", "PBEsol single points, with a search for lower electronic states (168 atoms): 417 s on 16 vCPUs (AMD EPYC).", "LDA relaxation of the unit cell, with starts or steps proposed by the learned potential PET-MAD, and its Berry phases (12 atoms): 55 s on 8 vCPUs (AMD EPYC).", "LDA single points, with a search for lower electronic states (168 atoms): 351 s on 16 vCPUs (AMD EPYC).", "HSE06 relaxation of the unit cell, with starts or steps proposed by the learned potential PET-MAD (12 atoms): 63 s on 8 vCPUs (AMD EPYC).", "HSE06 single points, with a search for lower electronic states (168 atoms): 206 s on one H100."]}